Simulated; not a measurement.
{"formula": "Sn2TeI2", "space_group": "R-3m", "property": "relaxed structure and formation energy", "method": {"name": "r²SCAN+rVV10", "program": "our DFT code", "known_error": "On layered crystals in our tests, it missed measured formation enthalpies by 0.08 eV per atom and volumes by 1.9% on average. Its competing phases and elements may have used any of our builds. Put on one zero, their energies agreed within 0.13 meV per atom in nine of ten, but about one magnetic run in fifty ended in another state."}, "notes": ["The values with spin–orbit coupling rest on a further run, with no atom moved. All the others leave it out. In our tests on six compounds, our DFT code and VASP differed by 0.01 eV per atom on average in the coupling's effect on the formation energy.", "The hull is built from a list of measured and predicted phases of these elements, in the same method. Most of those were relaxed by a learned potential and then loosely by DFT, which in a few left the potential's cell as it was.", "Our list of phases has no other structure of this formula, so none was compared.", "With spin–orbit coupling a gap in r²SCAN+rVV10 is usually too narrow, so it needn't be nearer the real one than the gap without."], "caution": "Some of these results are doubtful; see the notes after them.", "values": {"formation_energy_eV_per_atom": -0.414, "energy_above_hull_meV_per_atom": 13, "cohesive_energy_eV_per_atom": 2.88, "band_gap_eV": 1.02, "gap_is_direct": true, "least_direct_gap_eV": 1.02, "density_g_per_cm3": 5.54, "volume_Å3_per_atom": 37.07, "magnetic_order": "none", "formation_energy_with_spin_orbit_eV_per_atom": -0.397, "band_gap_with_spin_orbit_eV": 0.84, "least_direct_gap_with_spin_orbit_eV": 0.84, "dimensions_of_bonding": 2, "is_polar": false, "nearest_neighbours_Å": {"Sn–Te": 3.17, "Sn–I": 3.19}, "neighbours": {"Sn": "3 Te at 3.17 Å and 3 I at 3.19 Å [SnTe₃I₃ octahedron]", "Te": "6 Sn at 3.17 Å", "I": "3 Sn at 3.19 Å"}, "lowest_mixture_of_other_formulas": [{"formula": "SnI2", "space_group": "P3m1", "share_of_atoms": 0.6, "formation_energy_eV_per_atom": -0.523, "structure_is_by_analogy": true}, {"formula": "SnTe", "space_group": "Fm-3m", "share_of_atoms": 0.4, "formation_energy_eV_per_atom": -0.283, "structure_is_from": "the Materials Project"}], "energy_above_that_mixture_meV_per_atom": 13}, "structure": {"cell": {"a": 4.474, "c": 32.076}, "sites": [["Sn", "6c", 0, 0, 0.3907], ["Te", "3a", 0, 0, 0], ["I", "6c", 0, 0, 0.2178]], "relaxed_in": "r²SCAN+rVV10", "before_relaxation": {"source": "a calculated one, made by putting other elements into a structure from the Materials Project or the Crystallography Open Database and relaxing it with the learned potential PET-OMat", "space_group": "R-3m", "cell": {"a": 4.588, "c": 34.09}, "sites": [["Sn", "6c", 0, 0, 0.387], ["Te", "3a", 0, 0, 0], ["I", "6c", 0, 0, 0.2258]]}}, "notes_on_the_results": {"notes": ["DFT reaches this structure both by itself and after a learned potential has taken the relaxation's first steps. No distortion of lower symmetry was looked for, except any that an order of spins or orbitals brings, so the crystal may be unstable against one.", "Through its 3 Te and 3 I, Sn shares edges with 9 Sn, and corners with 3 Sn (Sn–Te–Sn 180°).", "The strongest bonds, judged by their lengths, form layers, and the shortest contact between those is I–I at 4.18 Å.", "The formation energy is relative to grey Sn, trigonal Te and solid I₂.", "No moments survive from a start with parallel spins.", "The band gap is direct, at Γ.", "At its size, the gap in r²SCAN+rVV10 is typically 20 to 40% too narrow, by our tests, and can be under half the real one."]}, "run_times": {"relaxation_and_ground_state": ["Our DFT code, r²SCAN+rVV10 single point, 2 runs (5 atoms, 50 k-points, spin-polarised): 5 to 6 s each on 4 vCPUs.", "Our DFT code, r²SCAN+rVV10 relaxation, 3 runs (5 atoms): from 5 s (50 k-points, 6 steps) to 35 s (338 k-points, 5 steps) on 4 vCPUs, summing to 53 s.", "Our DFT code, r²SCAN+rVV10 single point with band energies, 4 runs (5 atoms, 50 k-points): from 6 s (bands at 19 k-points) to 9 s (bands at 12 k-points) on 4 vCPUs (Intel Xeon), summing to 30 s.", "Our DFT code, r²SCAN+rVV10 single point (5 atoms, 49 k-points): 6 s on 4 vCPUs (Intel Xeon).", "Our DFT code, r²SCAN+rVV10+SOC single point with band energies (5 atoms, 49 k-points, bands at 8 k-points): 11 s on 4 vCPUs (Intel Xeon).", "Our DFT code, r²SCAN+rVV10+SOC single point with band energies (5 atoms, 49 k-points, with a search for the band edges over many further k-points): 26 s on 16 vCPUs (Intel Xeon).", "Together these used 14 vCPU-minutes."]}}